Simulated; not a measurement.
{"formula": "Sr2MgPt3As4", "space_group": "P-4m2", "property": "orbital make-up of the electronic states", "method": {"name": "r²SCAN, with Löwdin's projections of the states", "program": "our DFT code", "known_error": "In our tests on 61 crystals, our DFT code and VASP agreed within 0.05 eV on a centre and 1 point on a share nine times in ten, but another choice of orbitals often changes a share by 10 to 60% of itself, and typically moves a centre by 0.1 eV, or by 0.3 for an early metal's d and 0.7 for a metal's p."}, "notes": ["Our DFT code projects the states on free atoms' orbitals, made orthogonal by Löwdin's method, and our own script averages over energy, so counts and shares are approximate.", "A shell's centre is the mean energy of the middle 80% of its filled states, over all its element's atoms, and its marks are the means around their 10% and 90% points. Its count includes its share of the bonds, so a formally empty shell has one too.", "Energies are from the Fermi level, and states are counted down to −12 eV, or −17 for As 4s and As 4p. A shell may have gaps between its marks, so its centre is a mean and needn't be a level. Weight in a distant band can pull a mark far out, and the centre too.", "Densities of states are of both spins, and are converged to about 5%, except beside narrow peaks and in dips. Those at the Fermi level are averaged over about 0.1 eV, so beside a steep edge they take in its tail.", "The rest of the states lies in shells that aren't named, such as most elements' outer s, or in no orbital, as between the atoms. Most metals' empty p shells aren't projected on, so their neighbours' counts and shares take in part of that weight.", "The empty d shell of Sr is projected on for the shares, and not for the counts.", "The d shell of Sr is wide enough to take in part of the neighbours' states, so its weight at the Fermi level can be too high.", "These states are calculated without spin–orbit coupling, which would split Pt 5d."], "values": {"filled_shells": {"Pt 5d": {"electrons_per_atom": 9.0, "centre_eV": -3.65, "lower_mark_eV": -5.8, "upper_mark_eV": -1.5}, "As 4s": {"electrons_per_atom": 1.8, "centre_eV": -11.5, "lower_mark_eV": -13.1, "upper_mark_eV": -4.9}, "As 4p": {"electrons_per_atom": 4.0, "centre_eV": -3.87, "lower_mark_eV": -6.5, "upper_mark_eV": -0.9}}, "states_at_the_fermi_level_per_eV_per_atom": 0.24, "mean_states_per_eV_per_atom_in_ranges_from_the_fermi_level": {"−1.5 to 0 eV": 0.46, "−0.3 to 0 eV": 0.26, "0 to 0.3 eV": 0.25, "0 to 1.5 eV": 0.25}, "shares_at_the_fermi_level_percent": {"As 4p": 46, "Pt 5d": 30, "Sr 4d": 11, "As 4s": 4, "the rest": 9}, "states_at_the_fermi_level_per_eV_per_atom_of_its_element": {"Sr 4d": 0.14, "Pt 5d": 0.24, "As 4s": 0.022, "As 4p": 0.27}}, "structure": {"cell": {"a": 4.437, "c": 10.43}, "sites": [["Sr", "2g", 0, 0.5, 0.2609], ["Mg", "1a", 0, 0, 0], ["Pt", "1b", 0.5, 0.5, 0], ["Pt", "2g", 0, 0.5, 0.6141], ["As", "1c", 0.5, 0.5, 0.5], ["As", "1d", 0, 0, 0.5], ["As", "2g", 0, 0.5, 0.857]], "relaxed_in": "r²SCAN", "starting_structure": "a calculated one from the Alexandria database"}, "ground_state": {"method": "r²SCAN", "program": "our DFT code", "energy_above_hull_meV_per_atom": 90, "magnetic_order": "none"}, "notes_on_the_results": {"notes": ["Within 1.5 eV of the Fermi level the density of states, per eV and atom and averaged over about 0.1 eV, is highest (0.66) at −1.15 eV. Within 1.5 eV of the Fermi level it is lowest (0.17) at the upper end of that range."]}, "run_times": {"this_property": ["Our DFT code, r²SCAN single point with density of states, 2 runs (10 atoms, 256 k-points, 1,575-point k-mesh for the density of states): 32 to 35 s each on 16 vCPUs (AMD EPYC).", "Of these, the runs added for the analysis of the shells (methods run: r²SCAN) used 9.3 vCPU-minutes.", "Of these, the runs added for the analysis of the Fermi level (methods run: r²SCAN) used 8.5 vCPU-minutes.", "A calculation may also rest on runs that weren't added for it."]}}